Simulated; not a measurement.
{"property": "core-level binding energies and their shifts (XPS)", "surface": "hydroxylated monoclinic HfO₂(-111), with 2.3 terminal OH and 2.3 bridging OH per nm²", "species": "What this step leaves on the surface.", "step": "First ligand exchange, on hydroxylated monoclinic HfO₂(-111), with 2.3 terminal OH and 2.3 bridging OH per nm²: MoF₆ binds at O–H and loses F as HF", "equation": "O–H* + MoF₆ → O–MoF₅* + HF", "notation": "A star marks what is bound to the surface.", "molecules": ["MoF₆, molybdenum hexafluoride", "HF, hydrogen fluoride"], "structure_from": "r²SCAN+rVV10 in our DFT code relaxed it, after a search with a learned potential. Nothing here shows that the step occurs, and the product may have lower forms.", "series": ["Core levels after a step on several surfaces: MoF₆ binds at X–H and loses F as HF, changing the surface", "Core levels after a step on hydroxylated monoclinic HfO₂(-111), with 2.3 terminal OH and 2.3 bridging OH per nm²: MF₆ binds at O–H and loses F as HF, changing the central atom M"], "slab": "The slab was cut from the bulk crystal, with 3 trilayers, of which the lowest is held. Water was split on it, at places that were sought with the learned potential PET-MAD and ranked in r²SCAN+rVV10. Its back has the same ending, which is held too. Here its cell has 78 O, 36 Hf, 11 H, Mo and 5 F in all, on 1.31 nm², which makes 0.76 of the added species per nm². A terminal OH can lean over to bridge two Hf at almost no change of energy, so an adsorbate can move it. On the like face of ZrO₂ every OH is bridging.", "definition": "A binding energy is the energy that takes one electron out of that atom's core shell, with the other electrons relaxed and the nuclei held, as in the main line of an X-ray photoelectron spectrum (XPS). It counts from the clean face's vacuum level, with the substrate's own lines held where they are on the clean face, as spectra are aligned in practice. A measured spectrum counts from the sample's Fermi level, and so lies several eV lower, so it's the distances between the lines here, the substrate's included, that compare with one. A shift is this line less the other, so that a positive one is a higher binding energy. Its initial-state part is the change in the depth of the shell's Kohn–Sham level without a hole, and its final-state part is the rest, which is negative where the hole is better screened. Satellites, multiplets and vibrations are left out.", "method": "Plane-wave PAW DFT in VASP 6.6.1, in r²SCAN, HSE06 and PBEsol, all on that one structure, with a cutoff of 450 eV, real-space projectors, Gaussian smearing of 0.05 eV, the Γ point, and the Coulomb kernel cut off across the vacuum. The PAW files are O, Hf_sv_GW, H, Mo_sv and F. Each energy is the difference of two self-consistent total energies, with and without the hole (ΔSCF). The hole is spherical and has no spin, and the rest of the core is frozen. The runs have no spin. The electron leaves the slab. Our own classical correction turns the thin slab, with a hole in every cell, into a thick solid with one hole. It treats the hole as a charge in a layered dielectric (after Komsa and Pasquarello, Phys. Rev. Lett. 110, 095505, 2013), whose permittivity is the slab's own answer to a field in r²SCAN. With a hole the bands' fillings are held, with few or no empty bands, so VASP's warnings of too few bands and of their order are expected. The energy is minimised until a step gains under 3 meV, or for at most 16 steps (twice, if those still gain over 30), in PBEsol from the ground state's orbitals, and then in each other functional from the last one's. That aims at the state which grows out of the ground state, though where the hole pulls an empty level down, electrons can drift into it. Charges are Bader's, from critic2, and count the hole's own. They're only a rough guide to a shift, since a hole makes its atom's basin swell, and the border between two atoms of one element moves easily. So a species' gain of Bader electrons overstates what the hole draws from the slab, most of all where its atom is bonded to the surface. A bond here is a distance within about 0.4 Å of the sum of two covalent radii.", "scale": "", "known_errors": "Our lab check was on OH, water and small molecules on oxides, half of them on TiO₂. r²SCAN missed 14 measured shifts between two lines of one element in one sample by 0.30 eV on average, or 11% of their mean size (HSE06 by 0.31 eV and PBEsol by 0.29 eV), and by 1.1 at most, and had the right sign in 14 of the 14 of 0.2 eV or more. It missed 4 distances between lines of unlike elements by 0.34 eV on average, or 0.16% (HSE06 by 0.26 eV and PBEsol by 0.53 eV), and by 0.5 at most. That met our own marks. It had no case like this one, with such a species on this sort of substrate, so these values' errors may be larger. A transition metal's own line in a compound is less sure: r²SCAN missed 6 measured shifts of Ti, Cr, Fe and Co between gases by 0.45 eV on average, or 18% (HSE06 by 0.30 eV). The scale of Mo and Hf is set in a metallic crystal, and carries over to other materials less well. On such scales r²SCAN's binding energies of gases were off from measurements by -0.1 to +0.1 eV for Sn, -1.2 to -0.3 eV for Ti, -1.1 to -0.3 eV for Cr, +0.3 to +0.4 eV for Fe and +0.2 to +0.9 eV for Co (at most 0.3%), and no other element was tested. A distance between such a line and another element's has that error too, and shifts between like compounds should be surer. On the molecules by which we chose the PAW files, r²SCAN's shifts differed on average from those of all-electron PySCF, whose whole core relaxes, by 0.17 eV for Mo (3%; 4 molecules; 0.04 eV in the final-state part alone), 0.03 eV for F (3%; 8 molecules; 0.01 eV in the final-state part alone), 0.03 eV for O (2%; 8 molecules; 0.05 eV in the final-state part alone) and 0.04 eV for Hf (2%; 3 molecules; 0.25 eV in the final-state part alone). In tests on a few insulators and semiconductors, a line moved by 0.03 eV on average and 0.16 at most with the holes twice as far apart, at the same coverage (21 holes, in PBEsol); by 0.03 eV on average and 0.10 at most with a thicker slab (9 holes, in PBEsol); by 0.01 eV on average and 0.08 at most with a finer k-mesh (15 holes, in PBEsol); by 0.03 eV on average and 0.13 at most with a cutoff of 600 eV and exact projectors (9 holes, in r²SCAN). Between our thin slabs of one compound, the distance of the substrate's own lines from each other varies by up to about 0.4 eV (0.7 in SrTiO₃). No shift of a surface species from a free molecule was checked against measurements, and such a one also has the error of the face's vacuum level. The lines are for this coverage, and include the field of the species in the other cells. In three PBEsol tests outside metals, a quarter of the coverage moved a line by 0.14 to 0.37 eV, or 14 to 27% of the species' change to the vacuum level. A line also depends on its structure: bonds 0.02 Å shorter moved one molecule's Hf 4f by 0.22 eV.", "doubts_on_the_structure": ["Each line's atom is described by its bonds in the structure that was used."], "substrate": {"about": "Its own lines are of a hole on one atom near the clean slab's middle, which is only 5 Å under its outermost atoms, moved by their initial-state shifts to the mean of that element's atoms there.", "binding_energy_eV": {"Hf 4f7/2": {"r²SCAN": 21.33, "HSE06": 21.31, "PBEsol": 20.97}, "O 1s": {"r²SCAN": 535.2, "HSE06": 535.2, "PBEsol": 535.35}}, "standard_deviation_of_those_atoms'_levels_in_r²SCAN_eV": {"Hf": 0.05, "O": 0.21}, "electronic_permittivity_in_the_slab's_middle_in_r²SCAN": 4.5, "change_of_the_vacuum_level_from_the_clean_face's_in_r²SCAN_eV": 0.81}, "lines": [{"line": "Mo 3d5/2", "atom": "Mo1", "which_is": "Mo in F5Mo, bonded to 5 F, and to 2 O of the surface", "atoms_like_it_with_itself": 1, "bond_lengths_ang": {"F": [1.84, 1.84, 2.12, 2.14, 2.16], "surface O": [1.67, 2.03]}, "height_over_the_clean_face's_outermost_heavy_atom_ang": 0.9, "doubt": "Its energy was slow to settle, probably as electrons drifted into a level that the hole pulls down. So every functional's value may include some or all of that transfer, and a measured line may be split, or lie higher. The functionals differ by over 1 eV, which is far more than usual.", "binding_energy_eV": {"r²SCAN": 239.06, "HSE06": 240.07, "PBEsol": 238.48}, "shifts": [{"from": "free MoF6's Mo bonded to 6 F", "eV": {"r²SCAN": -4.61, "HSE06": -4.76, "PBEsol": -4.43}, "initial-state_part_in_r²SCAN_eV": -2.6, "final-state_part_in_r²SCAN_eV": -2.01}], "in_r²SCAN": {"bader_charge_without_and_with_the_hole_e": [2.96, 2.66], "species'_gain_of_bader_electrons_with_the_hole": 0.82, "correction_for_the_hole's_images_already_included_eV": 2.53}}, {"line": "F 1s", "atom": "F2", "which_is": "F in F5Mo, bonded to Mo, and to Hf of the surface", "atoms_like_it_with_itself": 3, "bond_lengths_ang": {"Mo": [2.12], "surface Hf": [2.08]}, "height_over_the_clean_face's_outermost_heavy_atom_ang": 0.3, "binding_energy_eV": {"r²SCAN": 689.95, "HSE06": 689.93, "PBEsol": 689.91}, "shifts": [{"from": "free MoF6's F bonded to Mo", "eV": {"r²SCAN": -3.19, "HSE06": -3.28, "PBEsol": -3.18}, "initial-state_part_in_r²SCAN_eV": -2.27, "final-state_part_in_r²SCAN_eV": -0.92}], "in_r²SCAN": {"bader_charge_without_and_with_the_hole_e": [-0.74, -0.01], "species'_gain_of_bader_electrons_with_the_hole": 0.31, "range_of_the_like_atoms'_initial-state_shifts_from_this_one_eV": [0.0, 0.24], "correction_for_the_hole's_images_already_included_eV": 2.52}}, {"line": "F 1s", "atom": "F3", "which_is": "F in F5Mo, bonded to Mo", "atoms_like_it_with_itself": 2, "bond_lengths_ang": {"Mo": [1.84]}, "height_over_the_clean_face's_outermost_heavy_atom_ang": 2.0, "binding_energy_eV": {"r²SCAN": 689.78, "HSE06": 689.79, "PBEsol": 689.8}, "shifts": [{"from": "free MoF6's F bonded to Mo", "eV": {"r²SCAN": -3.37, "HSE06": -3.42, "PBEsol": -3.3}, "initial-state_part_in_r²SCAN_eV": -2.09, "final-state_part_in_r²SCAN_eV": -1.28}], "in_r²SCAN": {"bader_charge_without_and_with_the_hole_e": [-0.54, 0.06], "species'_gain_of_bader_electrons_with_the_hole": 0.38, "correction_for_the_hole's_images_already_included_eV": 2.75}}, {"line": "O 1s", "atom": "O4", "which_is": "surface O bonded to 3 Hf, and to Mo of the species", "atoms_like_it_with_itself": 1, "bond_lengths_ang": {"Hf": [2.15, 2.33, 2.5], "species Mo": [2.03]}, "height_over_the_clean_face's_outermost_heavy_atom_ang": -1.1, "binding_energy_eV": {"r²SCAN": 535.81, "HSE06": 535.87, "PBEsol": 535.92}, "shifts": [{"from": "the substrate's own line", "eV": {"r²SCAN": 0.61, "HSE06": 0.67, "PBEsol": 0.57}, "initial-state_part_in_r²SCAN_eV": 0.63, "final-state_part_in_r²SCAN_eV": -0.02}], "in_r²SCAN": {"bader_charge_without_and_with_the_hole_e": [-1.23, -0.79], "correction_for_the_hole's_images_already_included_eV": 2.46}}, {"line": "Hf 4f7/2", "atom": "Hf5", "which_is": "surface Hf bonded to 6 O, and to F of the species", "atoms_like_it_with_itself": 3, "bond_lengths_ang": {"O": [2.03, 2.07, 2.17, 2.18, 2.18, 2.33], "species F": [2.09]}, "height_over_the_clean_face's_outermost_heavy_atom_ang": -1.5, "binding_energy_eV": {"r²SCAN": 21.67, "HSE06": 21.68, "PBEsol": 21.29}, "shifts": [{"from": "the substrate's own line", "eV": {"r²SCAN": 0.34, "HSE06": 0.38, "PBEsol": 0.32}, "initial-state_part_in_r²SCAN_eV": 0.18, "final-state_part_in_r²SCAN_eV": 0.16}], "in_r²SCAN": {"bader_charge_without_and_with_the_hole_e": [2.68, 2.84], "range_of_the_like_atoms'_initial-state_shifts_from_this_one_eV": [-0.18, 0.11], "correction_for_the_hole's_images_already_included_eV": 2.32}}, {"line": "O 1s", "atom": "O6", "which_is": "surface O bonded to Mo of the species", "atoms_like_it_with_itself": 1, "bond_lengths_ang": {"species Mo": [1.67]}, "hydrogen_bonds": ["accepted from O, 1.96 Å from the H"], "height_over_the_clean_face's_outermost_heavy_atom_ang": 1.4, "doubt": "Its energy was slow to settle, probably as electrons drifted into a level that the hole pulls down. So every functional's value may include some or all of that transfer, and a measured line may be split, or lie higher. ", "binding_energy_eV": {"r²SCAN": 536.87, "HSE06": 537.08, "PBEsol": 536.85}, "shifts": [{"from": "the substrate's own line", "eV": {"r²SCAN": 1.66, "HSE06": 1.89, "PBEsol": 1.5}, "initial-state_part_in_r²SCAN_eV": 1.8, "final-state_part_in_r²SCAN_eV": -0.14}], "in_r²SCAN": {"bader_charge_without_and_with_the_hole_e": [-0.73, -0.49], "correction_for_the_hole's_images_already_included_eV": 2.6}}], "agreement_of_the_functionals": {"shifts_whose_sign_they_agree_on": 6, "shifts_whose_sign_they_disagree_on": 0, "their_mean_span": "0.18 eV, or 8% of the shifts' mean size"}, "clean_face's_top_atoms'_binding_energies_in_r²SCAN_eV": ["O bonded to H and Hf, 0.0 Å deep: 535.96", "Hf bonded to 7 O, 1.9 Å deep: 21.28", "Hf bonded to 7 O, 2.2 Å deep: 21.59", "O bonded to H and 2 Hf, 0.6 Å deep: 536.22", "O bonded to 3 Hf, 1.3 Å deep: 534.75", "O bonded to 3 Hf, 1.2 Å deep: 535.15", "Hf bonded to 6 O, 1.9 Å deep: 21.52", "O bonded to 4 Hf, 2.8 Å deep: 535.51", "O bonded to 3 Hf, 2.0 Å deep: 534.75", "O bonded to 3 Hf, 1.7 Å deep: 535.11", "O bonded to 3 Hf, 3.2 Å deep: 535.19"], "structure": {"about": "In Å, with z along the outward normal. The atoms with lines are numbered, and the rest of the species and the slab's nearest atoms follow.", "cell_ang": [[11.87, 0.0, 0.0], [-4.945, 11.033, 0.0], [0.0, 0.0, 24.0]], "atoms": ["Mo1 0.00 0.00 0.00", "F2 -1.16 1.64 -0.67", "F3 0.72 1.28 1.11", "O4 -0.08 -0.26 -2.01", "Hf5 -1.61 -1.95 -2.46", "O6 0.96 -1.30 0.42", "F -1.54 -1.46 -0.43", "F 1.73 0.86 -0.92", "F -1.25 -0.02 1.35", "H 0.42 -2.82 -0.70", "O -0.52 -2.59 -4.04", "O -2.52 -3.80 -2.25", "Hf -1.46 1.69 -2.73", "Hf 1.78 0.31 -2.94", "O -2.59 -0.02 -2.33", "O -3.39 -1.88 -3.73", "O 0.14 -2.93 -1.62", "O 3.72 -0.11 -2.30", "O 0.56 2.11 -2.98", "O -1.88 3.67 -2.33", "H -3.43 3.33 -0.40", "O 2.11 -1.66 -3.56", "O 2.94 1.88 -3.76", "Hf -4.60 -3.42 -2.86", "Hf 1.19 -3.66 -3.21", "O -1.38 1.22 -4.75", "O 1.30 0.28 -5.09", "Hf -4.44 0.01 -3.18", "O -4.20 3.39 -0.97", "Hf 4.72 1.82 -2.60", "O 3.60 3.67 -2.10"]}, "run_times": ["the ground state of a slab in VASP, in PBEsol and then r²SCAN and then HSE06, with its answer to a field (131 atoms): 4,161 s on 16 vCPUs (AMD EPYC).", "a core hole of a slab in VASP, in PBEsol and then r²SCAN and then HSE06, 6 runs (131 atoms): 2,158 to 3,568 s each on 16 vCPUs (AMD EPYC)."]}